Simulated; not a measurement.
{"formula": "Ti3O", "space_group": "P-31c", "property": "core-level shift in X-ray photoemission", "of": {"line": "O 1s", "reference": "IrO₂, in space group 136"}, "method": {"name": "r²SCAN without spin–orbit coupling, with a core electron lifted to the Fermi level on one atom in a supercell of 48 atoms, and the valence electrons relaxed (ΔSCF). Our own script subtracts the reference crystal's result", "program": "VASP 6.6.1", "known_error": "In our tests on 43 lines of metals it missed the measured shifts by 0.3 eV on average, and Pd's and Pt's in intermetallics were about 0.6 too high."}, "notes": ["The sites of O are numbered as the structure lists them, and a value without a site is the mean over its atoms.", "A positive shift is a higher binding energy than the reference's. The initial-state part is from the level's depth in the ground state, and the screening part is positive where the hole is screened less well than in the reference. Satellites, vibrations and surfaces are left out.", "The level's depth is from the crystal's own cell, and the screening part from two runs of the supercell with the same settings, with the hole and without. There the hole's atom is a species of its own, and the others may have softer PAW files.", "The reference was calculated at its measured structure.", "The remaining notes are on the crystal's structure and ground state.", "A real form can lie above another if it is made at high pressure or temperature. DFT can also misrank two forms, as r²SCAN puts rutile above anatase, and hcp Co above bcc."], "caution": "The crystal's structure or ground state is in some doubt; see the notes after the results.", "structure": {"cell": {"a": 5.133, "c": 9.467}, "sites": [["Ti", "12i", -0.0066, 0.3273, 0.6174], ["O", "2a", 0, 0, 0.25], ["O", "2c", "1/3", "2/3", 0.25]], "relaxed_in": "r²SCAN", "starting_structure": "a measured one from the Crystallography Open Database"}, "values": {"binding_energy_from_the_fermi_level_eV": 531.88, "binding_energy_shift_eV": 1.88, "initial_state_part_eV": 1.28, "screening_part_eV": 0.59, "binding_energy_from_the_fermi_level_by_site_eV": {"O1": 531.86, "O2": 531.9}, "binding_energy_shift_by_site_eV": {"O1": 1.86, "O2": 1.9}, "initial_state_part_by_site_eV": {"O1": 1.27, "O2": 1.29}, "screening_part_by_site_eV": {"O1": 0.59, "O2": 0.6}, "counted_from": "the Fermi level", "reference_counted_from": "the Fermi level"}, "ground_state": {"method": "r²SCAN", "program": "our DFT code", "energy_above_hull_meV_per_atom": 6, "magnetic_order": "none"}, "notes_on_the_results": {"notes": ["The remaining notes are on the crystal's structure and ground state.", "The crystal lies 6 meV per atom above another structure of this formula, one from our own calculations in space group Cmmm."]}, "run_times": {"this_property": ["VASP, r²SCAN ground state with its core levels, 2 runs: 61 s (6 atoms, 1,408 k-points) and 4.5 min (16 atoms, 600 k-points) on 16 vCPUs (AMD EPYC).", "VASP, r²SCAN ΔSCF core-level binding energy from a ground state and a core-hole run, 3 runs (48 atoms): from 7.0 min (48 k-points) to 15 min (75 k-points) on 16 vCPUs, summing to 33 min.", "Together these used 10 vCPU-hours.", "Its runs, timed or not, include those on its reference."]}}